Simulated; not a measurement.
{"formula": "NiMnFeSe3", "space_group": "P2_1/m", "property": "band gap", "method": {"name": "HSE06, without phonons or spin–orbit coupling", "program": "dft", "known_error": "In our tests HSE06 left no gap in two magnets that are measured to have one of about 1 eV or more."}, "notes": ["The calculation keeps the crystal's symmetry, so it could miss a gap that needs orbitals or charges to order, or atoms to pair.", "The remaining notes are on the crystal's structure and ground state.", "Without a U, r²SCAN+rVV10 can turn an insulating sulfide or selenide with moments into a metal, as r²SCAN did GaV₄S₈ in our tests, though most such metals had no gap in HSE06 either.", "r²SCAN+rVV10 can give a metal moments that are too large, or that the real one lacks, and can choose the wrong order."], "values": {"band_gap_eV": 0.0}, "structure": {"cell": {"a": 6.847, "b": 3.658, "c": 9.673, "beta": 102.36}, "sites": [["Ni", "2e", 0.0529, 0.25, 0.4253], ["Mn", "2e", 0.2178, 0.25, 0.7007], ["Fe", "2e", 0.5902, 0.25, 0.0853], ["Se", "2e", 0.5779, 0.25, 0.8256], ["Se", "2e", 0.7328, 0.25, 0.4975], ["Se", "2e", 0.9446, 0.25, 0.1757]], "relaxed_in": "r²SCAN+rVV10", "starting_structure": "a calculated one from the Open Quantum Materials Database"}, "ground_state": {"method": "r²SCAN+rVV10", "program": "dft", "energy_above_hull_meV_per_atom": 87, "band_gap_eV": 0.0, "magnetic_order": "antiferromagnetic"}, "run_times": {"this_property": ["HSE06 single point with band energies, 2 runs (24 atoms, 42 k-points, bands at 11 k-points, spin-polarised): 1.9 to 5.3 min each on 32 vCPUs.", "PBEsol+U single point, 2 runs (24 atoms, 8 k-points, spin-polarised): 21 to 24 s each on 4 vCPUs (Intel Xeon).", "PBEsol+U search for the lowest filling of the orbitals (24 atoms, 8 k-points, spin-polarised, light settings): 99 s on 16 vCPUs (AMD EPYC).", "Together these used 4.3 vCPU-hours."]}}